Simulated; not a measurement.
{"formula": "LuRh3B", "space_group": "Pm-3m", "property": "orbital make-up of the electronic states", "method": {"name": "r²SCAN, with Löwdin's projections of the states", "program": "our DFT code", "known_error": "In our tests on 61 crystals, our DFT code and VASP agreed within 0.05 eV on a centre and 1 point on a share nine times in ten, but another choice of orbitals often changes a share by 10 to 60% of itself, and typically moves a centre by 0.1 eV, or by 0.3 for an early metal's d and 0.7 for a metal's p."}, "notes": ["Our DFT code projects the states on free atoms' orbitals, made orthogonal by Löwdin's method, and our own script averages over energy, so counts and shares are approximate.", "A shell's centre is the mean energy of the middle 80% of its filled states, over all its element's atoms, and its marks are the means around their 10% and 90% points. Its count includes its share of the bonds, so a formally empty shell has one too.", "Energies are from the Fermi level, and states are counted down to −12 eV, or −17 for Lu 5d and B 2p. A shell may have gaps between its marks, so its centre is a mean and needn't be a level. Weight in a distant band can pull a mark far out, and the centre too.", "Densities of states are of both spins, and are converged to about 5%, except beside narrow peaks and in dips. Those at the Fermi level are averaged over about 0.1 eV, so beside a steep edge they take in its tail.", "The rest of the states lies in shells that aren't named, such as most elements' outer s, or in no orbital, as between the atoms. Most metals' empty p shells aren't projected on, so their neighbours' counts and shares take in part of that weight.", "The d shell of Lu is wide enough to take in part of the neighbours' states, so its weight in the filled states and at the Fermi level can be too high.", "r²SCAN puts Lu's filled 4f levels too high, so their centre is too shallow.", "These states are calculated without spin–orbit coupling, which would split Lu 4f."], "caution": "The crystal's structure or ground state is in some doubt; see the notes after the results.", "structure": {"cell": {"a": 4.142}, "sites": [["Lu", "1a", 0, 0, 0], ["Rh", "3c", 0, 0.5, 0.5], ["B", "1b", 0.5, 0.5, 0.5]], "relaxed_in": "r²SCAN", "starting_structure": "a measured one from the Crystallography Open Database"}, "values": {"filled_shells": {"Lu 5d": {"electrons_per_atom": 1.9, "centre_eV": -2.72, "lower_mark_eV": -5.2, "upper_mark_eV": -0.9}, "Lu 4f": {"electrons_per_atom": 14.0, "centre_eV": -4.09, "lower_mark_eV": -4.2, "upper_mark_eV": -3.9}, "Rh 4d": {"electrons_per_atom": 8.3, "centre_eV": -2.64, "lower_mark_eV": -5.1, "upper_mark_eV": -0.9}, "B 2p": {"electrons_per_atom": 2.4, "centre_eV": -4.48, "lower_mark_eV": -6.2, "upper_mark_eV": -1.4}}, "states_at_the_fermi_level_per_eV_per_atom": 0.62, "mean_states_per_eV_per_atom_in_ranges_from_the_fermi_level": {"−1.5 to 0 eV": 1.0, "−0.3 to 0 eV": 0.59, "0 to 0.3 eV": 0.52, "0 to 1.5 eV": 0.17}, "shares_at_the_fermi_level_percent": {"Rh 4d": 95, "Lu 5d": 2, "B 2p": 1, "the rest": 3}, "states_at_the_fermi_level_per_eV_per_atom_of_its_element": {"Lu 5d": 0.05, "Lu 4f": 0.001, "Rh 4d": 0.98, "B 2p": 0.018}}, "ground_state": {"method": "r²SCAN", "program": "our DFT code", "energy_above_hull_meV_per_atom": 0, "magnetic_order": "ferromagnetic", "kind_of_order_is_decided_in_this_method": false}, "notes_on_the_results": {"notes": ["Within 1.5 eV of the Fermi level the density of states, per eV and atom and averaged over about 0.1 eV, is highest (1.80) at −1.40 eV. Within 1.5 eV of the Fermi level it is lowest (0.024) at +0.65 eV.", "The remaining notes are on the crystal's structure and ground state.", "The magnetic order is undecided, since the lowest states are too close to rank with confidence. DFT often gives a metal weak moments that the real one lacks, so this one's may not be real."]}, "run_times": {"this_property": ["Our DFT code, r²SCAN single point with density of states, 3 runs (5 atoms, 16×16×16 k-mesh for the density of states, spin-polarised): from 45 s to 57 s (both of those: 9×9×9 k-mesh) on 4 vCPUs (AMD EPYC), summing to 2.6 min."]}}